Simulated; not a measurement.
{"material": "AuGa₂ on ZnO(0001)", "family": "contacts to zinc oxide and gallium oxide", "design": {"semiconductor": "ZnO", "face": "(0001)", "contact": "AuGa2"}, "name": "AuGa₂ on ZnO(0001)", "semiconductor": "ZnO", "semiconductor_face": "(0001)", "contact": "AuGa2", "contact_structure": "fluorite type", "contact_space_group": "Fm-3m", "spin": "none, so any magnetic order is left out", "terminating_element": null, "segregated_element": null, "method": "Periodic cells of alternating semiconductor and contact, each with two interfaces and its own orientation of the contact, which takes the strain. The learned potential PET-MAD chose each cell's endings and arrangement. Our DFT code then relaxed all but the semiconductor's middle in r²SCAN (PAW, 480 eV). A barrier joins r²SCAN's Fermi level to the bulk's HSE06 band edges through the electrostatic potential in that middle, with spin–orbit coupling in the valence edge. It is the named face's, and the interface energy is the mean of that face's and the opposite one's. The interface energy is against the bulk semiconductor and the strained contact, whose strain energy is the learned potential's, at the chemical potentials given, which are in the middle of any range that is left free, and against the pure element for any added atoms. That with no reservoir has each cell at the potentials that favour it least, of those that the two crystals allow. A relaxation has settled once its forces are under 0.12 eV/Å and the next step promises under 0.03 eV, or once they are under 0.35 eV/Å and two steps have gained under 0.03 eV.", "check_against_measurements": {"summary": "This method failed its comparison with measurements on such contacts. Against published electron barriers of 28 contacts on ZnO and β-Ga₂O₃, it was 0.57 eV off (root mean square), and 0.28 eV too low on average. The difference between two contacts was 0.75 eV off, which is worse than the 0.25 eV of predicting none, as it makes barriers vary with the metal far more than measured ones do. Compounds and interface energies are unchecked. That comparison came before the search was made to favour stoichiometric faces, and a rerun of most of its cases was still worse than predicting none. The calculated gaps of ZnO and β-Ga₂O₃ are only 2.50 and 4.19 eV, against a measured 3.35 (as quoted in Allen's thesis, University of Canterbury, 2008) and 4.88 (as quoted by Mock et al., Physical Review B 96, 245205, 2017), so hole barriers are probably too low. So these values are this method's, and aren't known to be a real contact's.", "properties": {}}, "notes": ["with one cell, the barrier is that of the arrangement found, and another search could give a different one", "on this polar face the barrier is rough, as the potential's slope in the semiconductor's middle is followed in a straight line to the face", "every interface is clean and at 0 K; the search lets the outer 3 to 4 Å of each crystal mix, which for a reactive metal can take up most or all of the contact, as that may be only 11 Å thick", "the search is short and can miss the lowest arrangement, and the barriers have no image lowering or band bending", "the k-mesh is shifted to leave out the zone's centre, so states at a band's very edge aren't sampled; a negative barrier means that the Fermi level lies in the band, and its size is rough", "VASP supplied the band edges' small steps from the k-mesh to the true extrema, and the spin–orbit shift", "in choosing the cells, any more or less O than a stoichiometric face has was priced at whichever end of the semiconductor's range of chemical potentials favours it least", "the search could add or remove outer atoms, so the element that meets the contact needn't be the one that usually ends this face"], "caution": "Some of these results are doubtful; see the notes after them.", "electron_barrier_eV": -0.37, "hole_barrier_eV": 2.86, "hse06_band_gap_eV": 2.5, "interface_energy_J_per_m2": 0.28, "interface_energy_with_no_reservoir_J_per_m2": 0.98, "values_are": "means over the cells", "cells_without_a_result": 0, "barrier_standard_error_eV": 0.27, "barrier_standard_error_is": "from the 0.27 eV by which such a contact's cells usually scatter", "chemical_potentials_against_the_elements_eV": {"Zn": -1.64, "O": -1.64, "Au": -0.34, "Ga": -0.17}, "cells": [{"contact_face": "(111)", "contact_strains_percent": [-0.7, -0.7], "area_angstrom2": 63.6, "formula": "Au12Ga28O63Zn60", "electron_barrier_eV": -0.37, "hole_barrier_eV": 2.86, "interface_energy_J_per_m2": 0.28, "rough_electron_barrier_at_the_opposite_face_eV": -0.02, "k_mesh": [4, 4, 1], "largest_force_eV_per_angstrom": 0.063, "relaxation_settled": true, "thickest_mixed_layer_angstrom": 0.2, "contact_atoms": 40, "contact_atoms_over_3.6_angstrom_from_the_semiconductors": 23, "structure_from_the_learned_potential": {"lattice_angstrom": [[-1.619, 8.415, 0.0], [-6.478, -5.61, 0.0], [0.646, 3.988, 34.836]], "species": ["Au", "Au", "Au", "Au", "Ga", "Ga", "Ga", "Ga", "Ga", "O", "O", "O", "O", "O", "O", "O", "Zn", "Zn", "Zn", "Zn", "Zn", "Zn", "Zn", "O", "O", "O", "O", "O", "O", "O", "Zn", "Zn", "Zn", "Zn", "Zn", "Zn", "Zn", "O", "O", "O", "O", "O", "O", "O", "Zn", "Zn", "Zn", "Zn", "Zn", "Zn", "Zn", "O", "O", "O", "O", "O", "O", "O", "Zn", "Zn", "Zn", "Zn", "Zn", "Zn", "Zn", "O", "O", "O", "O", "O", "O", "O", "Zn", "Zn", "Zn", "Zn", "Zn", "Zn", "Zn", "O", "O", "O", "O", "O", "O", "O", "Zn", "Zn", "Zn", "Zn", "Zn", "Zn", "Zn", "O", "O", "O", "O", "O", "O", "O", "Zn", "Zn", "Zn", "Zn", "Zn", "Zn", "Zn", "Zn", "Zn", "O", "O", "O", "Zn", "Zn", "O", "Zn", "O", "Zn", "Zn", "O", "O", "Zn", "O", "Zn", "O", "O", "Zn", "O", "O", "Zn", "O", "O", "Ga", "Ga", "Ga", "Ga", "Ga", "Ga", "Ga", "Au", "Au", "Au", "Au", "Ga", "Ga", "Ga", "Ga", "Ga", "Ga", "Ga", "Ga", "Au", "Au", "Au", "Au", "Ga", "Ga", "Ga", "Ga", "Ga", "Ga", "Ga", "Ga"], "cartesian_positions_angstrom": [[-5.881, -2.67, -15.967], [-1.841, -0.983, -14.026], [-2.938, 3.084, -13.852], [-6.062, 0.717, -13.532], [-4.966, -3.174, -12.56], [-7.813, 2.618, -12.756], [-3.516, 0.693, -12.796], [-3.745, 5.268, -12.699], [-7.356, -2.363, -12.478], [-3.278, 0.119, -10.937], [-8.091, 2.763, -10.853], [-3.322, 5.571, -10.845], [-4.832, -2.844, -10.649], [-1.514, 2.849, -10.692], [-6.514, -0.034, -10.765], [-4.853, 2.811, -10.634], [-1.695, -0.917, -10.259], [-4.889, -0.891, -10.192], [-3.225, 1.971, -10.116], [-6.4, 1.798, -10.161], [-6.457, -3.83, -10.018], [-1.634, 4.772, -10.074], [-4.865, 4.591, -9.988], [-1.63, -0.93, -8.281], [-4.841, -0.93, -8.205], [-3.214, 1.87, -8.152], [-6.478, -3.756, -8.094], [-6.491, 1.864, -8.163], [-1.64, 4.692, -8.129], [-4.851, 4.689, -8.053], [-4.865, 2.779, -7.51], [-3.229, -0.003, -7.536], [-6.459, -0.002, -7.524], [-1.633, 8.372, -7.513], [-4.863, -2.775, -7.488], [-1.624, 2.82, -7.486], [-3.238, 5.656, -7.486], [-4.862, -2.797, -5.526], [-6.472, -0.001, -5.554], [-3.236, -0.0, -5.568], [-4.86, 2.799, -5.538], [-0.008, -0.006, -5.55], [-1.62, 2.81, -5.525], [-3.236, 5.624, -5.529], [-6.478, -3.746, -4.901], [-1.614, 4.682, -4.898], [-4.855, -0.928, -4.898], [-6.481, 1.866, -4.902], [-1.627, -0.926, -4.89], [-3.241, 1.866, -4.901], [-4.858, 4.671, -4.905], [-6.478, -3.74, -2.929], [-1.619, 4.675, -2.929], [-4.858, -0.935, -2.929], [-6.478, 1.87, -2.929], [-1.619, -0.935, -2.929], [-3.239, 1.87, -2.929], [-4.858, 4.675, -2.929], [-4.858, -2.805, -2.296], [-6.478, 0.0, -2.296], [-3.239, 0.0, -2.296], [-4.858, 2.805, -2.296], [0.0, 0.0, -2.296], [-1.619, 2.805, -2.296], [-3.239, 5.61, -2.296], [-4.858, -2.805, -0.316], [-6.478, 0.0, -0.316], [-3.239, 0.0, -0.316], [-4.858, 2.805, -0.316], [0.0, 0.0, -0.316], [-1.619, 2.805, -0.316], [-3.239, 5.61, -0.316], [-6.478, -3.74, 0.316], [-1.619, 4.675, 0.316], [-4.858, -0.935, 0.316], [-6.478, 1.87, 0.316], [-1.619, -0.935, 0.316], [-3.239, 1.87, 0.316], [-4.858, 4.675, 0.316], [-6.478, -3.74, 2.296], [-1.619, 4.675, 2.296], [-4.858, -0.935, 2.296], [-6.478, 1.87, 2.296], [-1.619, -0.935, 2.296], [-3.239, 1.87, 2.296], [-4.858, 4.675, 2.296], [-4.858, -2.805, 2.929], [-6.478, 0.0, 2.929], [-3.239, 0.0, 2.929], [-4.858, 2.805, 2.929], [0.0, 0.0, 2.929], [-1.619, 2.805, 2.929], [-3.239, 5.61, 2.929], [-4.861, -2.798, 4.928], [-6.474, -0.002, 4.917], [-3.236, -0.002, 4.935], [-4.861, 2.796, 4.936], [0.003, -0.004, 4.916], [-1.626, 2.802, 4.934], [-3.238, 5.611, 4.915], [-6.477, -3.75, 5.499], [-1.619, 4.683, 5.5], [-4.864, -0.928, 5.524], [-6.49, 1.858, 5.52], [-1.611, -0.94, 5.516], [-3.24, 1.863, 5.53], [-4.854, 4.677, 5.494], [-3.212, -0.052, 8.076], [-0.002, -0.002, 8.159], [-1.623, 4.692, 7.497], [-4.85, 4.682, 7.501], [-6.475, -3.755, 7.506], [-4.903, 2.805, 8.028], [-6.503, -0.005, 8.166], [-6.508, 1.844, 7.524], [-3.234, 5.602, 8.124], [-1.586, -0.956, 7.517], [-4.859, -2.808, 8.044], [-1.591, 2.834, 8.026], [-3.234, 1.861, 7.567], [-4.878, -0.923, 7.541], [-6.473, 1.836, 10.988], [-4.9, 2.816, 10.051], [-1.596, -0.812, 11.049], [-3.281, 5.492, 10.144], [-6.609, -0.088, 10.179], [-3.229, 1.873, 10.346], [-4.84, -2.88, 10.071], [-1.558, 2.905, 10.085], [-4.846, -0.92, 10.816], [0.036, 0.136, 10.158], [-3.156, -0.022, 10.08], [-4.888, 4.622, 10.818], [-6.445, -3.692, 10.854], [-1.697, 4.68, 10.991], [-4.214, -0.551, 13.134], [-4.906, 3.998, 13.151], [-8.147, 1.054, 12.982], [-7.048, -3.351, 13.196], [-2.2, 4.214, 13.541], [-1.738, -0.023, 13.786], [-5.767, 1.613, 13.595], [-4.831, -2.746, 14.448], [-6.461, -0.757, 14.804], [-3.292, 1.961, 14.313], [-7.395, 3.292, 14.917], [-3.91, 6.008, 14.639], [-1.658, -0.196, 16.468], [-5.164, -2.734, 17.003], [-2.488, 4.147, 16.266], [-5.747, 1.498, 16.274], [-4.222, 5.806, 17.209], [-7.451, 3.218, 17.602], [-3.208, 1.761, 16.898], [-6.746, -0.757, 17.459], [-7.636, -3.17, 18.299], [-3.681, -0.672, 18.559], [-8.549, 0.979, 18.424], [-5.113, 3.97, 18.728], [-4.822, 7.225, 21.049], [-7.584, 3.806, 20.193], [-3.795, 2.62, 20.592], [-6.877, -0.264, 20.15]]}, "structure_relaxed_in_r2scan": {"lattice_angstrom": [[-1.619, 8.415, 0.0], [-6.478, -5.61, 0.0], [0.592, 3.924, 34.795]], "species": ["Au", "Au", "Au", "Au", "Ga", "Ga", "Ga", "Ga", "Ga", "O", "O", "O", "O", "O", "O", "O", "Zn", "Zn", "Zn", "Zn", "Zn", "Zn", "Zn", "O", "O", "O", "O", "O", "O", "O", "Zn", "Zn", "Zn", "Zn", "Zn", "Zn", "Zn", "O", "O", "O", "O", "O", "O", "O", "Zn", "Zn", "Zn", "Zn", "Zn", "Zn", "Zn", "O", "O", "O", "O", "O", "O", "O", "Zn", "Zn", "Zn", "Zn", "Zn", "Zn", "Zn", "O", "O", "O", "O", "O", "O", "O", "Zn", "Zn", "Zn", "Zn", "Zn", "Zn", "Zn", "O", "O", "O", "O", "O", "O", "O", "Zn", "Zn", "Zn", "Zn", "Zn", "Zn", "Zn", "O", "O", "O", "O", "O", "O", "O", "Zn", "Zn", "Zn", "Zn", "Zn", "Zn", "Zn", "Zn", "Zn", "O", "O", "O", "Zn", "Zn", "O", "Zn", "O", "Zn", "Zn", "O", "O", "Zn", "O", "Zn", "O", "O", "Zn", "O", "O", "Zn", "O", "O", "Ga", "Ga", "Ga", "Ga", "Ga", "Ga", "Ga", "Au", "Au", "Au", "Au", "Ga", "Ga", "Ga", "Ga", "Ga", "Ga", "Ga", "Ga", "Au", "Au", "Au", "Au", "Ga", "Ga", "Ga", "Ga", "Ga", "Ga", "Ga", "Ga"], "cartesian_positions_angstrom": [[-5.265, -3.336, -15.799], [-1.762, -0.937, -13.992], [-2.939, 3.116, -13.946], [-6.055, 0.676, -13.585], [-4.952, -3.16, -12.678], [-7.778, 2.659, -12.746], [-3.496, 0.564, -12.822], [-3.779, 5.333, -12.697], [-7.306, -2.236, -12.573], [-3.297, 0.115, -10.901], [-8.103, 2.775, -10.808], [-3.337, 5.577, -10.806], [-4.854, -2.828, -10.671], [-1.542, 2.868, -10.777], [-6.528, -0.017, -10.65], [-4.898, 2.824, -10.703], [-1.7, -0.909, -10.266], [-4.903, -0.903, -10.185], [-3.202, 1.962, -10.157], [-6.496, 1.797, -10.074], [-6.484, -3.778, -10.064], [-1.662, 4.752, -10.084], [-4.899, 4.667, -9.973], [-1.642, -0.92, -8.264], [-4.849, -0.931, -8.177], [-3.242, 1.89, -8.191], [-6.5, -3.743, -8.118], [-6.493, 1.886, -8.108], [-1.661, 4.691, -8.117], [-4.868, 4.68, -8.049], [-4.861, 2.788, -7.481], [-3.242, 0.013, -7.551], [-6.476, -0.009, -7.536], [-1.659, 8.399, -7.513], [-4.887, -2.777, -7.492], [-1.641, 2.822, -7.498], [-3.25, 5.666, -7.492], [-4.868, -2.796, -5.523], [-6.48, -0.0, -5.551], [-3.241, 0.008, -5.572], [-4.862, 2.802, -5.516], [-0.016, 0.0, -5.542], [-1.628, 2.81, -5.531], [-3.245, 5.628, -5.527], [-6.485, -3.739, -4.904], [-1.622, 4.684, -4.906], [-4.86, -0.922, -4.907], [-6.491, 1.866, -4.908], [-1.635, -0.921, -4.896], [-3.241, 1.867, -4.9], [-4.864, 4.68, -4.906], [-6.478, -3.74, -2.929], [-1.619, 4.675, -2.929], [-4.858, -0.935, -2.929], [-6.478, 1.87, -2.929], [-1.619, -0.935, -2.929], [-3.239, 1.87, -2.929], [-4.858, 4.675, -2.929], [-4.858, -2.805, -2.296], [-6.478, 0.0, -2.296], [-3.239, 0.0, -2.296], [-4.858, 2.805, -2.296], [0.0, 0.0, -2.296], [-1.619, 2.805, -2.296], [-3.239, 5.61, -2.296], [-4.858, -2.805, -0.316], [-6.478, 0.0, -0.316], [-3.239, 0.0, -0.316], [-4.858, 2.805, -0.316], [0.0, 0.0, -0.316], [-1.619, 2.805, -0.316], [-3.239, 5.61, -0.316], [-6.478, -3.74, 0.316], [-1.619, 4.675, 0.316], [-4.858, -0.935, 0.316], [-6.478, 1.87, 0.316], [-1.619, -0.935, 0.316], [-3.239, 1.87, 0.316], [-4.858, 4.675, 0.316], [-6.478, -3.74, 2.296], [-1.619, 4.675, 2.296], [-4.858, -0.935, 2.296], [-6.478, 1.87, 2.296], [-1.619, -0.935, 2.296], [-3.239, 1.87, 2.296], [-4.858, 4.675, 2.296], [-4.858, -2.805, 2.929], [-6.478, 0.0, 2.929], [-3.239, 0.0, 2.929], [-4.858, 2.805, 2.929], [0.0, 0.0, 2.929], [-1.619, 2.805, 2.929], [-3.239, 5.61, 2.929], [-4.86, -2.798, 4.913], [-6.476, -0.0, 4.905], [-3.238, -0.001, 4.923], [-4.862, 2.796, 4.921], [0.002, -0.005, 4.903], [-1.626, 2.803, 4.917], [-3.24, 5.611, 4.903], [-6.477, -3.749, 5.503], [-1.62, 4.683, 5.51], [-4.865, -0.928, 5.532], [-6.489, 1.861, 5.532], [-1.611, -0.938, 5.524], [-3.242, 1.866, 5.537], [-4.856, 4.676, 5.506], [-3.213, -0.046, 8.093], [-0.001, 0.001, 8.178], [-1.624, 4.693, 7.491], [-4.855, 4.679, 7.495], [-6.475, -3.756, 7.49], [-4.901, 2.806, 8.066], [-6.502, -0.001, 8.185], [-6.505, 1.85, 7.52], [-3.238, 5.605, 8.137], [-1.588, -0.954, 7.509], [-4.863, -2.806, 8.066], [-1.589, 2.832, 8.043], [-3.237, 1.868, 7.551], [-4.878, -0.922, 7.529], [-6.478, 1.845, 11.028], [-4.89, 2.81, 10.076], [-1.602, -0.813, 11.057], [-3.293, 5.487, 10.133], [-6.614, -0.069, 10.176], [-3.22, 1.876, 10.402], [-4.846, -2.879, 10.071], [-1.545, 2.887, 10.073], [-4.845, -0.923, 10.854], [0.036, 0.145, 10.156], [-3.147, -0.011, 10.075], [-4.894, 4.631, 10.845], [-6.439, -3.699, 10.882], [-1.69, 4.677, 10.969], [-4.278, -0.427, 13.14], [-4.923, 4.064, 13.185], [-8.157, 1.083, 12.996], [-7.028, -3.344, 13.215], [-2.168, 4.226, 13.465], [-1.77, -0.01, 13.777], [-5.805, 1.733, 13.689], [-4.843, -2.613, 14.44], [-6.463, -0.593, 14.782], [-3.287, 2.019, 14.275], [-7.446, 3.416, 14.934], [-3.883, 6.022, 14.652], [-1.826, -0.115, 16.459], [-5.143, -2.718, 16.998], [-2.404, 4.146, 16.118], [-5.911, 1.571, 16.481], [-4.183, 5.734, 17.219], [-7.62, 3.335, 17.576], [-3.392, 1.924, 16.918], [-6.724, -0.731, 17.414], [-7.696, -3.067, 18.244], [-3.042, -1.304, 19.314], [-8.45, 1.016, 18.282], [-5.192, 3.741, 18.541], [-4.593, 6.901, 22.154], [-7.665, 3.778, 20.181], [-3.719, 2.531, 20.333], [-6.823, -0.292, 20.104]]}}], "notes_on_the_results": {"notes": ["at electron barriers under 0.37 eV the Fermi level is inside r²SCAN's own conduction band, whose electrons may hold the barrier up", "the search could add or remove atoms at the chemical potentials given, as if from a reservoir, and the interface energy includes what that gained; had the two crystals been their only source, with pure elements left over, the same cells would give 0.98 J/m², or less if those elements reacted in turn"]}, "run_times": ["structure search with the learned potential PET-MAD (163 atoms): 881 s on 16 vCPUs (AMD EPYC).", "r²SCAN relaxation in our DFT code (163 atoms): 163 s on 16 vCPUs (AMD EPYC).", "r²SCAN single point in our DFT code (163 atoms): 1,213 s on 16 vCPUs (AMD EPYC)."]}